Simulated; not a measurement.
{"formula": "Rb2LiVO4", "space_group": "Cmc2_1", "property": "phonon spectrum", "method": {"name": "harmonic phonons by finite displacements in r²SCAN", "program": "The DFT code for the forces and phonopy 4.13 for the interpolation, with our own scripts for the force constants and sums", "known_error": "In our tests of r²SCAN on insulators without moments, the highest optical frequency at Γ, without any longitudinal shift, was typically 1.3% from the measured one (91 crystals) and the entropy at 298 K 1.2% (62), with nine in ten within about 6 and 4%, but one soft polar mode was 30% too low."}, "notes": ["The force constants are from frozen waves at 6 distinct wavevectors, on a superlattice that is at least 11 Å across.", "The LO–TO splitting is from Born charges and ε∞ found by perturbation theory with r²SCAN.", "The optical frequencies at Γ are without the shift of the longitudinal modes.", "The sums over the modes are given whether or not the crystal survives to each temperature, and leave out anharmonicity and thermal expansion.", "An instability between the calculated wavevectors could be missed, as could a weak one to a uniform strain.", "The Debye temperature is that of a Debye spectrum with the same mean frequency, and can lie far from the usual one, which rests on the sound waves.", "The dispersion's lines are in the reciprocal axes of the conventional cell, and run from Γ up to the wave that doubles the primitive cell. A point with * is interpolated, which is least sure for the lowest branches, and can make a real mode imaginary. At ζ = 0 the longitudinal modes have their shift for that direction.", "Wavevectors q are in the reciprocal axes of the conventional cell. After ≡ comes the shortest equivalent one.", "The remaining notes are on the crystal's structure and ground state.", "In a chromate or an alkali metal's vanadate, the gap in r²SCAN can be too wide, as four were by 15 to 23% in our tests."], "structure": {"cell": {"a": 5.859, "b": 11.684, "c": 7.878}, "sites": [["Rb", "4a", 0, 0.062, 0], ["Rb", "4a", 0, 0.3952, 0.1402], ["Li", "4a", 0, 0.2012, 0.4188], ["V", "4a", 0, 0.3091, 0.7008], ["O", "4a", 0, 0.1638, 0.6674], ["O", "4a", 0, 0.3656, 0.5002], ["O", "8b", 0.2385, 0.3535, 0.8074]], "relaxed_in": "r²SCAN", "starting_structure": "a measured one from the Crystallography Open Database"}, "values": {"has_imaginary_modes": false, "highest_frequency_cm-1": 908, "optical_frequencies_at_gamma_cm-1": [41, 60, 65, 74, 75, 84, 87, 90, 92, 94, 98, 101, 110, 114, 119, 120, 125, 153, 169, 179, 201, 312, 317, 341, 342, 345, 359, 367, 367, 375, 383, 410, 411, 505, 517, 532, 539, 810, 819, 821, 823, 830, 851, 858, 889], "highest_longitudinal_frequency_at_gamma_cm-1": 907, "frequencies_at_zone_boundary_cm-1": {"q = (0, 0, 1/2)": [23, 23, 40, 40, 70, 70, 75, 75, 80, 80, 90, 90, 91, 91, 105, 105, 106, 106, 150, 150, 156, 156, 202, 202, 310, 310, 335, 335, 362, 362, 363, 363, 376, 376, 420, 420, 512, 512, 549, 549, 813, 813, 827, 827, 855, 855, 893, 893], "q = (1, 0, 0) ≡ (0, 1, 0)": [27, 41, 42, 63, 69, 72, 72, 76, 82, 88, 92, 93, 95, 102, 109, 111, 116, 117, 121, 134, 153, 168, 183, 191, 311, 313, 340, 341, 342, 352, 362, 376, 378, 382, 414, 419, 505, 518, 533, 539, 813, 824, 830, 834, 842, 859, 862, 902], "q = (1/2, 1/2, 0)": [48, 50, 55, 61, 63, 68, 70, 72, 80, 85, 89, 90, 98, 103, 112, 113, 140, 147, 150, 152, 180, 180, 201, 202, 309, 311, 318, 321, 351, 356, 364, 364, 387, 390, 400, 403, 511, 522, 534, 535, 813, 817, 823, 829, 859, 860, 882, 904], "q = (1/2, 1/2, 1/2)": [55, 55, 64, 64, 69, 69, 73, 73, 84, 84, 99, 99, 100, 100, 111, 111, 130, 130, 157, 157, 181, 181, 197, 197, 317, 317, 324, 324, 352, 352, 362, 362, 379, 379, 402, 402, 518, 518, 534, 534, 814, 814, 830, 830, 862, 862, 889, 889], "q = (1, 0, 1/2) ≡ (0, 1, 1/2)": [55, 55, 64, 64, 66, 66, 74, 74, 77, 77, 89, 89, 97, 97, 104, 104, 107, 107, 146, 146, 152, 152, 199, 199, 308, 308, 335, 335, 358, 358, 361, 361, 378, 378, 418, 418, 512, 512, 539, 539, 826, 826, 827, 827, 853, 853, 883, 883]}, "dispersion_cm-1": {"(ζ, 0, 0)": {"ζ = 0": [0, 0, 0, 41, 60, 65, 74, 75, 85, 87, 90, 92, 98, 101, 107, 114, 116, 119, 125, 141, 153, 169, 179, 201, 312, 317, 341, 342, 345, 359, 367, 367, 380, 383, 410, 411, 517, 528, 532, 539, 810, 819, 821, 830, 851, 858, 889, 907], "ζ = 1/2*": [41, 41, 60, 62, 64, 69, 74, 77, 82, 83, 90, 93, 96, 96, 111, 116, 138, 148, 149, 152, 179, 182, 196, 206, 309, 311, 318, 321, 352, 356, 362, 367, 382, 396, 400, 402, 511, 521, 534, 537, 813, 815, 827, 829, 860, 860, 880, 906], "ζ = 1": [27, 41, 42, 63, 69, 72, 72, 76, 82, 88, 92, 93, 95, 102, 109, 111, 116, 117, 121, 134, 153, 168, 183, 191, 311, 313, 340, 341, 342, 352, 362, 376, 378, 382, 414, 419, 505, 518, 533, 539, 813, 824, 830, 834, 842, 859, 862, 902]}, "(0, ζ, 0)": {"ζ = 0": [0, 0, 0, 41, 60, 65, 74, 75, 84, 87, 91, 92, 94, 100, 110, 114, 119, 120, 125, 144, 153, 169, 179, 203, 312, 317, 341, 343, 345, 359, 367, 368, 375, 385, 410, 413, 505, 517, 539, 540, 810, 821, 823, 830, 851, 858, 867, 906], "ζ = 1/2*": [21, 22, 52, 53, 61, 66, 67, 76, 84, 85, 88, 92, 97, 99, 110, 115, 118, 120, 126, 135, 153, 169, 181, 197, 312, 315, 340, 343, 343, 356, 364, 373, 376, 384, 412, 416, 505, 518, 535, 540, 812, 824, 826, 830, 848, 858, 865, 904], "ζ = 1": [27, 41, 42, 63, 69, 72, 72, 76, 82, 88, 92, 93, 95, 102, 109, 111, 116, 117, 121, 134, 153, 168, 183, 191, 311, 313, 340, 341, 342, 352, 362, 376, 378, 382, 414, 419, 505, 518, 533, 539, 813, 824, 830, 834, 842, 859, 862, 902]}, "(0, 0, ζ)": {"ζ = 0": [0, 0, 0, 41, 61, 65, 74, 76, 84, 87, 90, 92, 94, 98, 101, 110, 119, 120, 125, 147, 153, 169, 181, 201, 312, 317, 342, 342, 345, 361, 367, 367, 375, 383, 411, 427, 505, 517, 532, 564, 810, 819, 823, 830, 851, 853, 889, 899], "ζ = 1/4*": [9, 19, 36, 46, 57, 68, 72, 74, 81, 88, 88, 92, 95, 98, 102, 103, 113, 113, 134, 153, 155, 163, 189, 204, 310, 314, 338, 339, 351, 361, 364, 370, 372, 381, 415, 425, 507, 516, 537, 560, 811, 817, 824, 829, 853, 854, 890, 897], "ζ = 1/2": [23, 23, 40, 40, 70, 70, 75, 75, 80, 80, 90, 90, 91, 91, 105, 105, 106, 106, 150, 150, 156, 156, 202, 202, 310, 310, 335, 335, 362, 362, 363, 363, 376, 376, 420, 420, 512, 512, 549, 549, 813, 813, 827, 827, 855, 855, 893, 893]}}, "density_of_states": {"bin_width_cm-1": 50, "percent_of_modes": [3, 24, 13, 9, 1, 0, 9, 12, 4, 0, 8, 0, 0, 0, 0, 0, 9, 7, 1]}, "mean_frequency_cm-1": 327, "mean_frequency_by_element_cm-1": {"Rb": 80, "Li": 445, "V": 419, "O": 399}, "debye_temperature_of_the_mean_frequency_K": 628, "widest_gap_cm-1": 246, "branch_groups": [{"branches": 24, "range_cm-1": [0, 206], "kinetic_energy_percent": {"Rb": 50, "O": 38, "V": 11}}, {"branches": 12, "range_cm-1": [308, 427], "kinetic_energy_percent": {"O": 71, "Li": 19}}, {"branches": 4, "range_cm-1": [505, 564], "kinetic_energy_percent": {"Li": 83, "O": 14}}, {"branches": 8, "range_cm-1": [810, 908], "kinetic_energy_percent": {"O": 74, "V": 25}}], "zero_point_energy_meV_per_atom": 60.9, "vibrational_free_energy_meV_per_atom": {"50 K": 60, "100 K": 57, "200 K": 41, "298 K": 17, "600 K": -93, "1000 K": -293}, "vibrational_entropy_J_per_K_mol_atoms": {"50 K": 3.9, "100 K": 10.0, "200 K": 19.7, "298 K": 26.9, "600 K": 41.9, "1000 K": 54.0}, "isochoric_heat_capacity_J_per_K_mol_atoms": {"50 K": 6.5, "100 K": 11.2, "200 K": 16.6, "298 K": 19.5, "600 K": 23.1, "1000 K": 24.2}, "isochoric_specific_heat_at_298_K_J_per_g_K": 0.533, "mean_on_site_force_constant_N_per_m": {"Rb": 37, "Li": 87, "V": 834, "O": 224}, "rms_displacement_along_one_axis_at_298_K_Å": {"Rb": 0.145, "Li": 0.136, "V": 0.111, "O": 0.148}, "rms_displacement_along_one_axis_at_0_K_Å": {"Rb": 0.053, "Li": 0.082, "V": 0.044, "O": 0.07}, "rms_displacement_by_axis_at_298_K_Å": {"Rb": {"a": 0.145, "b": 0.151, "c": 0.139}, "Li": {"a": 0.133, "b": 0.142, "c": 0.133}, "V": {"a": 0.102, "b": 0.121, "c": 0.11}, "O": {"a": 0.143, "b": 0.16, "c": 0.14}}}, "ground_state": {"method": "r²SCAN", "program": "dft", "energy_above_hull_meV_per_atom": 0, "magnetic_order": "none"}, "notes_on_the_results": {"notes": ["The zone's boundary is listed only where a wave doubles the cell. The softest mode there has 58% of its kinetic energy on Rb, 29% on O and 11% on V, and moves the atoms mostly along a. O moves furthest."]}, "run_times": {"this_property": ["r²SCAN single point, 31 runs (16 atoms, 48 k-points): 15 to 26 s each on 4 vCPUs (AMD EPYC), summing to 11 min.", "r²SCAN single point, 94 runs (32 atoms, 24 k-points): 9 to 24 s each on 16 vCPUs, summing to 22 min.", "r²SCAN DFPT permittivity and Born charges with their ground state (16 atoms, 45 k-points, further k-points of its own for the field's response): 13 s on 16 vCPUs (AMD EPYC).", "phonopy, phonon spectrum and thermal properties from given force constants (16 atoms): 4 s on 4 vCPUs (AMD EPYC).", "phonopy, phonon density of states from given force constants (16 atoms): 2 s on 4 vCPUs (AMD EPYC).", "phonopy, phonon dispersion from given force constants (16 atoms): 2 s on 4 vCPUs (AMD EPYC).", "Together these used 6.8 vCPU-hours."]}}